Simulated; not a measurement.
{"material": "amorphous SiO₂/largely crystalline HfO₂ with an oxide layer of 75% Gd and 25% Zr", "family": "dipole layers between amorphous silica and largely crystalline hafnia", "design": {"dopant": "Zr", "codopant": "Gd", "share": 75}, "added_cations_1e14_per_cm2": {"Gd": 5.44, "Zr": 1.81}, "method": "Learned potentials made this structure. NEP89 quenched the two films, and PET-MAD relaxed them, and then, with every mass set to 25 u, melted the middle of the stack at 5000 K, held it at 3200 K for 4.5 ps, cooled it to 1400 K in 9 ps and then to 100 K, and relaxed it. r²SCAN in VASP at 420 eV (PAW, Γ point, dipole correction) then relaxed it for up to 12 steps, towards 0.12 eV/Å. Atoms tagged 0 stayed where the potentials put them, and those tagged 2 moved as one body. A threshold shift is the vacuum step of a blank, which is the same stack with a layer of HfO₂, less this stack's. The learned potential is poor for open 4f shells, so it melted Y in place of Gd, and only the DFT relaxation tells the two apart. There Gd is trivalent, with its 4f electrons held in the core, so their levels are left out of the gap. Our DFT code has no PAW file of Eu, Gd or Yb with 4f in the core, so VASP calculated these cells. The undoped ones are our DFT code's.", "check_against_measurements": "This method missed its check: for six elements, differences between mean shifts were 0.32 V off, where 0.25 was allowed and predicting no change gives 0.44. That supports a large change's direction, and not its size. The other quantities are unchecked. Measured with Gd alone, in other stacks: about −0.35 V from a cap of unknown dose, though +0.11 V without the gate's silicon overlayer (Caraveo-Frescas et al., Applied Physics Letters, 2012). No measured shift was compared for Zr.", "limits": "There is no silicon channel, gate metal or fixed charge, and the layer was put at the interface by hand. The potentials have no explicit long-range electrostatics. PET-MAD's energies favour large dipoles more than r²SCAN's do, so it probably exaggerates differences between layers. The slab's free faces can set its gap. The melt's height is fixed by an assumed volume for each oxide, which the added thickness mostly repeats.", "note": "This is one small glass. Its step scatters from glass to glass by 0.6 to 1.2 V, depending on the layer, so only the mean of many is a prediction. A state's shares are of its weight inside VASP's PAW spheres, and another division would give other shares.", "zero_of_the_shifts": "The blank only adds HfO₂ to HfO₂, which should shift nothing, yet its vacuum step lies 0.26 ± 0.05 V from that of the stack with no layer, for an unknown cause. So the zero of these shifts is unsure by about that much, and those from the blank were mostly more negative than the measured ones. This layer's mean shift is negative from the blank and positive from the stack with no layer, so the calculation doesn't show which way it moves a threshold.", "threshold_shift_of_all_cells_V": {"mean": -0.244, "standard_error": 0.07, "cells": 128, "mean_from_the_stack_with_no_layer": 0.021}, "r2SCAN": {"vacuum_step_hafnia_less_silica_eV": -1.083, "slab_gap_eV": 3.94, "highest_filled_state_shares": {"O": 0.9, "Si": 0.0, "Hf": 0.05, "Zr": 0.0, "Gd": 0.05}, "lowest_empty_state_shares": {"O": 0.17, "Si": 0.0, "Hf": 0.73, "Zr": 0.01, "Gd": 0.09}, "threshold_shift_V": -0.607, "largest_force_left_eV_per_angstrom": 0.101, "dopants": {"Gd": {"effective_coordination_number": 5.5, "oxygen_bond_angstrom": 2.303, "share_of_its_oxygens_on_Si": 0.25, "share_of_its_oxygens_on_Hf": 0.79}, "Zr": {"effective_coordination_number": 4.93, "oxygen_bond_angstrom": 2.091, "share_of_its_oxygens_on_Si": 0.33, "share_of_its_oxygens_on_Hf": 0.44}}, "Si_O_Si_bridges": 41, "oxygens_on_one_Si": 14, "O_O_bonds": 0}, "structure_from_the_learned_potentials": {"cell_angstrom": [10.5, 10.5, 29.0], "elements": "O O O O O O O O O Si O O Si Si O Si Si Si O O O O O O O Si O O O O O Si O O O O O O O O O O Si Si Si O Si O O O Si O O O Si Si O O Si Si Si O Si O Si Si O O Si O Si Si O Hf O O O O O O O Hf Hf O O O Hf Hf O Hf O O O Hf Hf O Hf O O O Hf O O O O O O Hf O O O O Hf O O Hf O Hf Hf O O O O Hf O Hf O O O O O Hf O Hf Hf O Hf Hf O Hf O Hf O O O O O Zr O Gd Zr O Gd O Gd Gd Gd O O O O O O O Gd", "tags": "100100010010101110101101110110001101111000110010000000101110111110110000222121121221112121122211111112121211212221111122122112111222221221222122111111111111111111111", "positions_angstrom": [[2.963, 2.012, 10.034], [7.977, 2.748, 6.734], [0.426, 9.484, 7.316], [3.143, 6.079, 14.444], [2.584, 2.646, 5.606], [4.185, 0.449, 6.067], [9.515, 9.741, 5.129], [1.68, 5.798, 9.768], [2.039, 4.202, 7.632], [7.746, 1.691, 7.929], [9.328, 8.0, 11.84], [6.371, 1.012, 7.472], [2.192, 0.815, 9.299], [0.568, 9.525, 5.69], [10.433, 10.015, 15.664], [5.27, 4.921, 9.519], [1.711, 6.092, 11.363], [9.56, 9.828, 8.104], [4.659, 8.548, 10.513], [1.297, 8.131, 5.192], [0.156, 5.748, 11.849], [2.935, 9.891, 9.387], [8.597, 4.931, 5.492], [7.115, 8.221, 10.68], [7.663, 2.064, 9.548], [0.477, 1.289, 11.606], [0.085, 3.268, 6.104], [8.678, 6.092, 9.993], [5.603, 6.037, 10.647], [8.351, 9.051, 7.348], [9.152, 0.88, 7.934], [5.559, 10.349, 6.725], [0.257, 0.084, 12.709], [8.167, 5.587, 12.529], [2.138, 6.81, 7.368], [0.783, 0.737, 10.097], [9.47, 9.211, 9.586], [5.168, 0.652, 9.918], [1.582, 2.155, 12.351], [9.245, 4.48, 8.076], [2.243, 1.184, 7.758], [7.773, 6.522, 7.443], [9.172, 6.336, 11.526], [3.334, 4.772, 13.481], [9.147, 3.828, 6.568], [1.614, 5.299, 5.309], [4.467, 1.992, 10.587], [8.038, 7.598, 5.107], [1.598, 0.23, 5.356], [6.657, 4.666, 8.703], [1.607, 3.85, 6.114], [4.051, 5.562, 8.626], [10.165, 6.702, 6.472], [6.602, 9.758, 5.586], [8.104, 1.672, 11.07], [1.216, 6.734, 6.033], [1.154, 7.902, 14.309], [5.44, 7.522, 12.793], [4.544, 9.715, 9.415], [2.69, 1.112, 6.189], [5.722, 7.55, 11.201], [2.663, 4.943, 12.035], [8.484, 9.039, 10.848], [2.246, 7.519, 11.808], [7.103, 9.209, 15.386], [8.066, 5.465, 8.624], [5.015, 3.461, 10.172], [8.134, 0.047, 11.334], [8.619, 6.443, 6.07], [5.19, 9.317, 7.957], [2.451, 5.576, 8.38], [8.099, 9.102, 5.736], [5.592, 3.96, 22.076], [4.123, 7.461, 23.463], [2.827, 2.214, 23.838], [7.756, 4.178, 17.589], [5.269, 9.211, 23.889], [1.209, 2.009, 20.294], [3.893, 0.011, 18.038], [8.122, 3.962, 21.886], [4.701, 3.851, 17.911], [6.709, 5.711, 22.367], [1.458, 2.214, 22.364], [1.985, 3.405, 18.399], [0.587, 0.102, 18.411], [3.603, 8.361, 15.903], [1.459, 9.213, 22.361], [0.544, 3.937, 19.72], [0.02, 2.211, 23.89], [9.662, 9.216, 17.455], [5.876, 10.212, 15.011], [2.828, 9.216, 23.836], [2.826, 5.717, 23.837], [4.122, 0.461, 23.466], [7.824, 3.983, 19.595], [0.241, 7.558, 17.087], [6.188, 3.295, 16.677], [4.545, 1.77, 12.171], [6.217, 1.493, 17.667], [0.858, 5.208, 16.273], [4.901, 6.985, 16.836], [2.872, 7.463, 21.879], [8.977, 9.23, 19.382], [5.267, 5.71, 23.889], [8.374, 7.296, 17.793], [8.077, 5.714, 23.843], [6.645, 2.343, 20.209], [5.681, 2.621, 13.536], [0.342, 3.963, 22.077], [7.874, 9.711, 16.708], [0.343, 7.463, 22.076], [0.021, 9.212, 23.889], [9.373, 7.462, 23.469], [6.375, 7.745, 15.582], [3.891, 1.921, 19.747], [9.432, 5.765, 17.029], [9.613, 5.125, 19.023], [10.159, 9.169, 13.973], [4.121, 3.96, 23.467], [8.123, 0.462, 21.884], [1.75, 5.377, 20.277], [8.079, 2.214, 23.844], [8.124, 7.461, 21.885], [2.286, 1.275, 18.514], [6.964, 5.747, 20.21], [6.71, 2.213, 22.369], [5.512, 5.256, 15.949], [6.442, 9.501, 20.156], [3.136, 6.132, 17.342], [2.872, 0.463, 21.88], [5.594, 0.463, 22.077], [9.375, 0.461, 23.467], [0.344, 0.462, 22.073], [1.458, 5.714, 22.363], [1.814, 6.984, 16.023], [5.269, 2.211, 23.893], [6.71, 9.212, 22.366], [5.522, 0.772, 19.348], [5.596, 7.461, 22.076], [9.372, 3.962, 23.47], [8.078, 9.215, 23.842], [7.369, 7.748, 19.49], [2.87, 3.963, 21.882], [0.02, 5.713, 23.891], [4.954, 4.473, 13.31], [7.291, 2.414, 12.255], [9.324, 2.689, 19.689], [4.147, 0.226, 15.96], [2.945, 10.482, 14.338], [6.695, 6.034, 14.213], [1.62, 1.69, 14.321], [7.164, 3.41, 14.742], [2.92, 4.043, 16.502], [4.879, 2.187, 15.343], [9.706, 0.649, 20.104], [9.073, 3.786, 13.754], [3.307, 8.326, 13.481], [5.683, 7.516, 18.491], [10.41, 2.462, 14.697], [2.49, 1.661, 16.464], [8.187, 8.909, 14.202], [2.692, 3.522, 14.322], [8.718, 5.547, 15.198], [9.622, 2.204, 11.447], [3.765, 4.143, 19.818]]}, "structure_after_r2SCAN": {"cell_angstrom": [10.5, 10.5, 29.0], "elements": "O O O O O O O O O Si O O Si Si O Si Si Si O O O O O O O Si O O O O O Si O O O O O O O O O O Si Si Si O Si O O O Si O O O Si Si O O Si Si Si O Si O Si Si O O Si O Si Si O Hf O O O O O O O Hf Hf O O O Hf Hf O Hf O O O Hf Hf O Hf O O O Hf O O O O O O Hf O O O O Hf O O Hf O Hf Hf O O O O Hf O Hf O O O O O Hf O Hf Hf O Hf Hf O Hf O Hf O O O O O Zr O Gd Zr O Gd O Gd Gd Gd O O O O O O O Gd", "tags": "100100010010101110101101110110001101111000110010000000101110111110110000222121121221112121122211111112121211212221111122122112111222221221222122111111111111111111111", "positions_angstrom": [[2.925, 2.019, 10.037], [7.977, 2.748, 6.734], [0.426, 9.484, 7.316], [3.092, 6.051, 14.41], [2.584, 2.646, 5.606], [4.185, 0.449, 6.067], [9.515, 9.741, 5.129], [1.633, 5.797, 9.733], [2.039, 4.202, 7.632], [7.746, 1.691, 7.929], [9.312, 8.0, 11.822], [6.371, 1.012, 7.472], [2.16, 0.822, 9.297], [0.568, 9.525, 5.69], [10.442, 10.08, 15.523], [5.267, 4.916, 9.515], [1.667, 6.096, 11.322], [9.56, 9.828, 8.104], [4.64, 8.545, 10.486], [1.297, 8.131, 5.192], [0.125, 5.739, 11.828], [2.908, 9.898, 9.388], [8.597, 4.931, 5.492], [7.103, 8.206, 10.651], [7.632, 2.07, 9.538], [0.42, 1.277, 11.576], [0.085, 3.268, 6.104], [8.694, 6.127, 9.956], [5.594, 6.033, 10.638], [8.351, 9.051, 7.348], [9.152, 0.88, 7.934], [5.559, 10.349, 6.725], [0.188, 0.033, 12.62], [8.12, 5.594, 12.452], [2.138, 6.81, 7.368], [0.738, 0.749, 10.06], [9.461, 9.204, 9.581], [5.132, 0.659, 9.905], [1.515, 2.131, 12.342], [9.245, 4.48, 8.076], [2.243, 1.184, 7.758], [7.773, 6.522, 7.443], [9.153, 6.345, 11.495], [3.286, 4.757, 13.419], [9.147, 3.828, 6.568], [1.614, 5.299, 5.309], [4.431, 2.0, 10.578], [8.038, 7.598, 5.107], [1.598, 0.23, 5.356], [6.657, 4.666, 8.703], [1.607, 3.85, 6.114], [4.051, 5.562, 8.626], [10.165, 6.702, 6.472], [6.602, 9.758, 5.586], [8.05, 1.662, 11.061], [1.216, 6.734, 6.033], [1.148, 7.912, 14.276], [5.421, 7.542, 12.758], [4.516, 9.722, 9.401], [2.69, 1.112, 6.189], [5.706, 7.55, 11.17], [2.623, 4.948, 11.977], [8.461, 9.038, 10.831], [2.186, 7.533, 11.744], [7.088, 9.258, 15.3], [8.066, 5.465, 8.624], [4.991, 3.461, 10.158], [8.073, 0.037, 11.301], [8.619, 6.443, 6.07], [5.19, 9.317, 7.957], [2.451, 5.576, 8.38], [8.099, 9.102, 5.736], [5.642, 4.08, 21.953], [4.173, 7.58, 23.341], [2.877, 2.333, 23.716], [7.766, 4.264, 17.51], [5.319, 9.33, 23.766], [1.244, 2.12, 20.186], [3.925, 0.108, 17.988], [8.172, 4.081, 21.763], [4.762, 3.877, 17.829], [6.759, 5.83, 22.244], [1.508, 2.333, 22.241], [2.024, 3.491, 18.304], [0.634, 0.179, 18.298], [3.588, 8.412, 15.858], [1.51, 9.332, 22.238], [0.586, 4.046, 19.602], [0.07, 2.33, 23.767], [9.694, 9.316, 17.338], [5.864, 10.272, 14.921], [2.878, 9.335, 23.713], [2.876, 5.836, 23.715], [4.172, 0.58, 23.343], [7.866, 4.093, 19.506], [0.211, 7.634, 16.98], [6.224, 3.335, 16.609], [4.504, 1.772, 12.162], [6.283, 1.564, 17.608], [0.837, 5.271, 16.236], [4.894, 7.052, 16.789], [2.923, 7.582, 21.756], [8.983, 9.309, 19.235], [5.317, 5.829, 23.766], [8.34, 7.361, 17.686], [8.127, 5.833, 23.72], [6.693, 2.455, 20.11], [5.634, 2.623, 13.518], [0.392, 4.082, 21.954], [7.9, 9.776, 16.595], [0.394, 7.582, 21.953], [0.071, 9.332, 23.766], [9.423, 7.581, 23.346], [6.343, 7.81, 15.539], [3.931, 2.052, 19.642], [9.417, 5.848, 16.962], [9.641, 5.233, 18.936], [10.138, 9.136, 13.891], [4.171, 4.079, 23.344], [8.173, 0.582, 21.762], [1.766, 5.497, 20.168], [8.129, 2.334, 23.721], [8.174, 7.58, 21.762], [2.326, 1.382, 18.456], [6.992, 5.848, 20.109], [6.76, 2.332, 22.246], [5.453, 5.308, 15.913], [6.475, 9.612, 20.052], [3.142, 6.192, 17.314], [2.922, 0.582, 21.757], [5.644, 0.582, 21.954], [9.425, 0.58, 23.345], [0.394, 0.582, 21.95], [1.508, 5.833, 22.24], [1.802, 7.009, 15.983], [5.319, 2.331, 23.771], [6.76, 9.331, 22.243], [5.538, 0.887, 19.27], [5.646, 7.581, 21.953], [9.422, 4.081, 23.348], [8.128, 9.334, 23.719], [7.377, 7.852, 19.374], [2.92, 4.082, 21.76], [0.07, 5.832, 23.768], [4.903, 4.462, 13.254], [7.228, 2.388, 12.241], [9.375, 2.819, 19.552], [4.12, 0.247, 15.902], [2.926, 10.518, 14.279], [6.654, 6.055, 14.156], [1.553, 1.674, 14.326], [7.105, 3.496, 14.67], [3.0, 4.1, 16.397], [4.86, 2.242, 15.334], [9.714, 0.754, 19.982], [9.065, 3.814, 13.707], [3.288, 8.362, 13.411], [5.66, 7.589, 18.446], [10.35, 2.454, 14.712], [2.48, 1.681, 16.398], [8.168, 8.918, 14.121], [2.647, 3.494, 14.234], [8.716, 5.594, 15.13], [9.565, 2.193, 11.43], [3.824, 4.343, 19.708]]}, "run_times": ["melt and quench of 2 cells with the learned potential PET-MAD, 64 runs (165 atoms): 2,067 to 12,737 s each on 4 vCPUs (AMD EPYC, Intel Xeon).", "r²SCAN relaxation in VASP, 128 runs (165 atoms): 1,001 to 4,158 s each on 16 vCPUs (AMD EPYC, Intel Xeon).", "HSE06 single point in VASP, 4 runs (165 atoms): 1,374 to 1,859 s each on 16 vCPUs (AMD EPYC, Intel Xeon)."]}